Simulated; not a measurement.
{"conductor": "RhSi (B20)", "space_group": "P2_13 (198)", "shape": "a free-standing wire along [100]", "atoms_in_the_bare_cut's_repeat": "Rh41Si41", "nominal_diameter_nm_at_r²SCAN's_lattice": 1.69, "series": ["The wires of RhSi (B20) along [100]"], "about": "The ballistic conductance counts the channels that are open along the current, with the atoms at rest. It's the most that this perfect periodic structure could pass, with ideal contacts, and isn't a resistivity: a real line conducts far less once it's longer than a mean free path, and roughness can scatter its surface's states most.", "method": "Plane-wave PAW DFT in VASP, in r²SCAN, PBEsol and RPBE, at 450 eV, with the datasets Si and Rh_pv, about 11 Å of vacuum and no dipole correction. The structure is r²SCAN's, and in PBEsol and RPBE it's scaled evenly to that method's own bulk volume, without being relaxed again. The self-consistent run, which gives the work function, has a Gaussian smearing of 0.06 eV, and k-points that span 60 Å or more. In its fixed potential we took the bands and their slopes at 51 k-points in r²SCAN, on a mesh that is 3 times as fine near the Fermi level. Our own script then continued each level linearly across its cell of that mesh, found the chemical potential at 300 K, and averaged the number of open channels over the electrons' energies. The bulk's values are calculated likewise, along the same direction. The nominal diameter and cross-section are those of a cylinder that holds the conductor's atoms at the bulk's mean volume for an atom. The excess energy is at 0 K, over as much of the bulk crystal as its atoms make. 1 fΩ m² is 10⁻¹⁵ Ω m², and one quantum is 77.5 µS.", "structure_found_by": "Of the round cuts of about this diameter through the crystal, we took the one that breaks the fewest bonds for its girth and keeps near the formula, by a count of bonds and not by DFT. It keeps r²SCAN's bulk lattice along its axis, in the shortest repeat. PBEsol relaxed all its atoms, both as cut and from a shaken start with no symmetry. The shaken one ended no lower, to within 19 meV, so r²SCAN then relaxed the other. Longer repeats and other packings weren't searched, so it needn't be the lowest form, and a real wire might reconstruct or break up. r²SCAN's relaxation has 0.1 eV of smearing, and k-points that span 40 Å or more. With those it also tried a start with parallel moments and one with mixed signs. No moment of 0.1 μB stayed that lowers the cell by 3 meV, so the final runs start with no spin.", "tests": "Our sums gave free electrons' exact conductance within 1% in one, two and three dimensions, but they can miscount at a node or a small gap, usually upwards, unless the mesh there is very fine. Several metals' bulk conductances are within about 1% of those that a second code, our DFT code, gave by another method, and CoSi's and CuAl2's within 3%. A finer mesh moved most tested bulks' by at most about 1%. In six wires, of Cu, Ru, Mo, NiAl, CoSi and NbAs, a cutoff of 600 eV, 5 Å more vacuum or denser k-points in the self-consistent run moved r²SCAN's conductance by at most 1.3%, its excess energy by 0.2% and its work function by 0.09 eV (2%). Two other settings matter more. ", "lab_check": "The conductance hasn't been checked against measurements. The work functions missed our check, on 24 clean faces of ten elements, in films of 1.5 nm or more, against Derry, Kern and Worth's recommended values (as arXiv:1902.07811 quotes them). On average r²SCAN's were 0.28 eV (5.9%) off, PBEsol's 0.20 eV (4.2%) and RPBE's 0.41 eV (8.7%), mostly too low, where our mark was 5%. Their changes between faces were 38 to 43% off, against a mark of 35%, though about 89% had the right sign.", "doubts": ["Some of these results are doubtful; see the notes after them."], "results": {"r²SCAN": {"ballistic_conductance_along": {"[100]": {"in_quanta_of_2e2_over_h": 2.74, "per_area_of_the_cross_section_per_fOhm_m2": 0.0945, "the_bulk's_per_fOhm_m2": 0.0956, "over_the_bulk's": 0.988, "quanta_with_the_chemical_potential_shifted_by_eV": {"-0.2": 3.83, "-0.1": 3.06, "+0.1": 2.62, "+0.2": 3.02}, "conductivity_over_the_bulk's_if_all_states_had_one_lifetime": 0.37}}, "density_of_states_at_the_chemical_potential_per_eV_and_atom_of_the_conductor": 0.324, "the_bulk's_density_of_states": 0.126, "work_function_eV": 4.7, "excess_energy_eV_per_atom": 0.337, "excess_energy_per_nominal_surface_J_m2": 1.78}, "PBEsol": {"lengths_scaled_by": 0.9973, "ballistic_conductance_along": {"[100]": {"in_quanta_of_2e2_over_h": 2.88, "per_area_of_the_cross_section_per_fOhm_m2": 0.0996, "the_bulk's_per_fOhm_m2": 0.0982, "over_the_bulk's": 1.01, "quanta_with_the_chemical_potential_shifted_by_eV": {"-0.2": 3.89, "-0.1": 3.07, "+0.1": 2.98, "+0.2": 3.15}, "conductivity_over_the_bulk's_if_all_states_had_one_lifetime": 0.368}}, "density_of_states_at_the_chemical_potential_per_eV_and_atom_of_the_conductor": 0.345, "the_bulk's_density_of_states": 0.132, "work_function_eV": 4.73, "excess_energy_eV_per_atom": 0.374, "excess_energy_per_nominal_surface_J_m2": 1.98}, "RPBE": {"lengths_scaled_by": 1.0112, "ballistic_conductance_along": {"[100]": {"in_quanta_of_2e2_over_h": 2.85, "per_area_of_the_cross_section_per_fOhm_m2": 0.0959, "the_bulk's_per_fOhm_m2": 0.102, "over_the_bulk's": 0.939, "quanta_with_the_chemical_potential_shifted_by_eV": {"-0.2": 4.01, "-0.1": 3.11, "+0.1": 2.9, "+0.2": 3.25}, "conductivity_over_the_bulk's_if_all_states_had_one_lifetime": 0.35}}, "density_of_states_at_the_chemical_potential_per_eV_and_atom_of_the_conductor": 0.37, "the_bulk's_density_of_states": 0.147, "work_function_eV": 4.54, "excess_energy_eV_per_atom": 0.278, "excess_energy_per_nominal_surface_J_m2": 1.44}}, "agreement_on_the_conductance_per_area": {"[100]": {"range_across_methods_as_percent_of_their_mean": 5, "it_is": "within 3% of the bulk's in at least one method"}}, "inside_the_wire": {"about": "In r²SCAN. The shares of the conductance along [100] weigh each state by its projections on the atoms' spheres, which favour d orbitals.", "a_bond_joins_atoms_of_the_ideal_cut_within_A": 2.98, "percent_of_the_bulk's_bonds_lost": 15, "mean_change_in_a_bond's_length_percent": -0.7, "widest_distance_across_between_nuclei_A": 16.2, "percent_of_atoms_that_lost_a_bond": 49, "percent_of_the_conductance_on_those": 59}, "structure_in_r²SCAN": {"repeat_A": [[4.6857, 0.0, 0.0]], "currents'_directions": {"[100]": [1.0, 0.0, 0.0]}, "atoms_A": [["Rh", 1.641, 7.738, 11.901], ["Si", 3.973, 7.724, 12.783], ["Rh", 3.995, 6.835, 10.471], ["Si", 0.758, 5.383, 11.932], ["Rh", 3.083, 5.412, 12.822], ["Si", 1.637, 6.878, 14.271], ["Si", 1.628, 6.858, 9.601], ["Si", 3.106, 9.177, 10.417], ["Si", 3.104, 4.544, 10.459], ["Si", 0.747, 10.029, 11.916], ["Rh", 0.738, 9.193, 14.244], ["Rh", 4.009, 6.882, 15.134], ["Rh", 0.755, 9.184, 9.559], ["Rh", 3.083, 10.037, 12.764], ["Rh", 0.768, 4.517, 14.245], ["Rh", 0.751, 4.515, 9.564], ["Rh", 1.647, 3.07, 11.912], ["Si", 3.966, 7.726, 8.104], ["Si", 3.08, 9.213, 15.117], ["Si", 3.977, 3.05, 12.778], ["Si", 3.123, 4.532, 15.108], ["Rh", 3.08, 5.406, 8.143], ["Rh", 1.641, 7.789, 16.582], ["Rh", 1.643, 7.729, 7.296], ["Rh", 3.993, 11.475, 10.447], ["Rh", 3.141, 10.048, 8.146], ["Si", 0.765, 5.37, 16.573], ["Si", 0.749, 5.415, 7.262], ["Rh", 3.966, 2.243, 10.489], ["Si", 1.564, 11.551, 14.232], ["Si", 1.632, 11.541, 9.541], ["Si", 1.667, 2.184, 14.255], ["Si", 1.594, 2.189, 9.594], ["Si", 3.911, 3.059, 8.116], ["Rh", 1.584, 12.322, 11.851], ["Si", 3.882, 12.388, 12.726], ["Si", 3.96, 7.745, 17.448], ["Rh", 3.922, 11.472, 15.074], ["Si", 0.729, 10.075, 16.629], ["Si", 0.826, 10.092, 7.262], ["Rh", 4.018, 2.235, 15.093], ["Rh", 3.046, 5.449, 17.379], ["Rh", 1.787, 3.044, 16.577], ["Rh", 1.642, 3.103, 7.243], ["Rh", 3.893, 6.887, 5.821], ["Si", 0.78, 0.643, 11.962], ["Rh", 3.111, 0.732, 12.74], ["Rh", 3.095, 10.148, 17.526], ["Si", 3.216, 9.23, 5.672], ["Si", 3.072, 4.514, 5.661], ["Si", 4.096, 12.515, 7.975], ["Si", 4.087, 2.863, 17.486], ["Si", 1.539, 6.783, 19.059], ["Si", 1.568, 6.781, 5.057], ["Si", 3.117, 13.827, 10.355], ["Rh", 1.511, 12.392, 16.555], ["Rh", 1.767, 12.374, 7.305], ["Si", 2.975, -0.029, 10.407], ["Rh", 2.967, 0.81, 8.18], ["Rh", 0.551, 13.762, 14.167], ["Rh", 0.729, 13.786, 9.628], ["Rh", 0.657, 9.14, 18.936], ["Rh", 0.883, 9.114, 5.008], ["Rh", 0.685, 4.465, 18.773], ["Rh", 0.745, 4.609, 5.084], ["Rh", 0.765, -0.059, 14.289], ["Rh", 0.662, -0.05, 9.676], ["Si", 2.894, 13.853, 14.938], ["Rh", 4.103, 11.427, 5.823], ["Si", 3.806, 12.57, 17.186], ["Rh", 4.03, 2.256, 5.978], ["Si", 3.068, -0.063, 14.987], ["Si", 0.551, 14.592, 11.928], ["Si", 1.027, 0.741, 16.605], ["Si", 0.648, 0.788, 7.369], ["Rh", 2.93, 14.638, 12.637], ["Rh", 3.891, 6.759, 19.663], ["Si", 2.966, 8.922, 19.617], ["Si", 3.024, 4.441, 19.522], ["Rh", 3.369, 0.606, 17.199], ["Si", 0.583, 11.51, 18.783], ["Si", 1.775, 11.353, 5.129]]}, "notes_on_the_results": {"doubts": ["An atom moved by 1.0 Å from the ideal cut, so this has partly rebuilt itself, and may no longer have the named faces or the crystal's packing."]}, "run_times": ["r²SCAN relaxation of a bulk crystal, in VASP, 2 runs (8 atoms): 53 to 181 s each on 16 vCPUs (AMD EPYC).", "r²SCAN bands of a bulk crystal, in VASP (8 atoms): 1,156 s on 32 vCPUs (Intel Xeon).", "PBEsol relaxation of a bulk crystal, in VASP, 2 runs (8 atoms): 17 to 56 s each on 16 vCPUs (AMD EPYC, Intel Xeon).", "PBEsol bands of a bulk crystal, in VASP (8 atoms): 539 s on 32 vCPUs (AMD EPYC).", "RPBE relaxation of a bulk crystal, in VASP, 2 runs (8 atoms): 51 to 68 s each on 16 vCPUs (AMD EPYC, Intel Xeon).", "RPBE bands of a bulk crystal, in VASP (8 atoms): 1,160 s on 32 vCPUs (Intel Xeon).", "PBEsol relaxation of a wire, in VASP, 2 runs (82 atoms): 14,018 to 21,264 s each on 32 vCPUs (AMD EPYC).", "r²SCAN relaxation of a wire, in VASP (82 atoms): 8,814 s on 32 vCPUs (AMD EPYC).", "r²SCAN single point of a wire, in VASP, 2 runs (82 atoms): 10,881 to 11,859 s each on 32 vCPUs (AMD EPYC, Intel Xeon).", "r²SCAN bands of a wire, in VASP (82 atoms): 21,526 s on 32 vCPUs (AMD EPYC).", "r²SCAN single point of a bulk crystal, in VASP (8 atoms): 276 s on 16 vCPUs (AMD EPYC).", "PBEsol bands of a wire, in VASP (82 atoms): 19,086 s on 32 vCPUs (Intel Xeon).", "PBEsol single point of a bulk crystal, in VASP (8 atoms): 320 s on 16 vCPUs (Intel Xeon).", "RPBE bands of a wire, in VASP (82 atoms): 21,425 s on 32 vCPUs (AMD EPYC).", "RPBE single point of a bulk crystal, in VASP (8 atoms): 149 s on 16 vCPUs (AMD EPYC)."]}